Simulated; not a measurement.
{"formula": "Na3YbBr6", "space_group": "C2", "property": "band gap", "method": {"name": "HSE06, without phonons or spin–orbit coupling", "program": "dft", "known_error": "We have no test on such magnets, and in our tests on 44 magnetic insulators of 3d metals HSE06 missed the measured gap by 0.7 eV on average."}, "notes": ["Whether the gap is direct is judged in the zone of the magnetic cell, which is twice as large as the crystal's primitive cell and folds its bands.", "HSE06 with spin–orbit coupling isn't set up here for magnets.", "Spin–orbit coupling, which is left out, splits a partly filled f shell, and may change this gap markedly.", "The remaining notes are on the crystal's structure and ground state.", "r²SCAN binds trivalent Yb too weakly, by about 0.6 eV for each Yb atom beyond its usual error, and divalent YbCl₂ by 0.4, in our tests against measurement. It also puts Yb's filled 4f levels too high, which narrows the gap of a compound of divalent Yb or closes it.", "The ground state's two gaps alone don't show whether spin–orbit coupling has inverted the bands.", "r²SCAN+rVV10 can choose the wrong magnetic order, or give one to a crystal that really has none."], "structure": {"cell": {"a": 7.249, "b": 12.427, "c": 7.015, "beta": 110.57}, "sites": [["Na", "2a", 0, 0, 0], ["Na", "2a", 0, 0.3315, 0], ["Na", "2b", 0, 0.493, 0.5], ["Yb", "2a", 0, 0.6687, 0], ["Br", "4c", 0.237, 0.509, 0.2407], ["Br", "4c", 0.2335, 0.6653, 0.7619], ["Br", "4c", 0.2417, 0.8265, 0.2406]], "relaxed_in": "r²SCAN+rVV10", "starting_structure": "a guess, made by putting other elements into another crystal's structure, and relaxing or resizing it with learned potentials"}, "values": {"band_gap_eV": 2.65, "gap_type": "direct", "least_direct_gap_eV": 2.65, "band_gap_with_spin_orbit_eV": null, "sizes_of_the_largest_moments_within_atomic_spheres_μB": {"Yb": 0.98}}, "ground_state": {"method": "r²SCAN+rVV10", "program": "dft", "energy_above_hull_meV_per_atom": 7, "band_gap_eV": 0.42, "band_gap_with_spin_orbit_eV": 0.14, "magnetic_order": "antiferromagnetic"}, "run_times": {"this_property": ["HSE06 single point with band energies (20 atoms, 12 k-points, bands at 6 k-points, spin-polarised): 22 min on 16 vCPUs (Intel Xeon)."]}}